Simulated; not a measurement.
{"formula": "Co2VSi", "space_group": "P4/mmm", "property": "magnetic ground state among collinear orders", "method": {"name": "r²SCAN", "program": "dft", "known_error": "On metals of V to Ni other than oxides and halides in our tests, it told rightly whether a magnet has a net moment or is an antiferromagnet in 82 of 96, made strong magnets' net moments 14% too large on average, and gave moments to 13 of 22 that have no magnetic order. Its competing phases and elements may have used any of our builds. Put on one zero, their energies agreed within 0.13 meV per atom in nine of ten, but about one magnetic run in fifty ended in another state."}, "notes": ["r²SCAN puts the magnetic metals Cr, Fe and Co too low in energy beside many of their compounds, so one that has been made can seem unstable, most of all where that element is among its competing phases."], "values": {"magnetic_order": "none", "kind_of_order_is_decided_in_this_method": true, "net_moment_μB_per_formula_unit": 0.0}, "structure": {"cell": {"a": 2.605, "c": 6.384}, "sites": [["Co", "2g", 0, 0, 0.2825], ["V", "1c", 0.5, 0.5, 0], ["Si", "1d", 0.5, 0.5, 0.5]], "relaxed_in": "r²SCAN", "starting_structure": "a calculated one from the Alexandria database"}, "ground_state": {"method": "r²SCAN", "program": "dft", "energy_above_hull_meV_per_atom": 152}, "notes_on_the_results": {"notes": ["The crystal lies 152 meV per atom above another structure of this formula, one from the Materials Project in space group Fm-3m.", "Weak moments appear on a coarse mesh of k-points, but the finest leaves only a net 0.06 μB in its cell of 4 atoms, which counts as a trace."]}}